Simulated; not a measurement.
{"formula": "Y5Sb4Se", "space_group": "Immm", "property": "relaxed structure and formation energy", "method": {"name": "r²SCAN+rVV10", "program": "dft", "known_error": "On compounds with a large volume per atom in our tests, it missed measured formation enthalpies by 0.06 eV per atom and volumes by 1.7% on average. Its competing phases and elements may have used one too. Put on one zero, their energies agreed within 0.13 meV per atom in nine of ten, but about one magnetic run in fifty ended in another state."}, "notes": ["A learned potential took the relaxation's first steps, and DFT finished it. No distortion of lower symmetry was looked for, except any that an order of spins or orbitals brings, so the crystal may be unstable against one.", "The values with spin–orbit coupling rest on a further run, with no atom moved. All the others leave it out.", "The hull is built from a list of measured and predicted phases of these elements, in the same method. Most of those were relaxed by a learned potential and then loosely by DFT, which in a few left the potential's cell as it was.", "In our tests the cohesive energies of 22 transition metals missed by 0.4 eV per atom on average, and a compound carries its elements' errors in proportion.", "The states at the Fermi level are averaged over about 0.1 eV.", "A label such as Y1 counts that element's sites, in the structure's order.", "The formation energy is relative to hcp Y (ferromagnetic in r²SCAN+rVV10, unlike the real metal; the moments lower that metal by about 40 meV per Y atom), rhombohedral Sb and trigonal Se.", "Our list of phases has no other structure of this formula, so none was compared."], "values": {"formation_energy_eV_per_atom": -1.546, "energy_above_hull_meV_per_atom": 4, "cohesive_energy_eV_per_atom": 5.11, "band_gap_eV": 0.0, "states_at_fermi_level_per_eV_per_atom": 0.22, "unenhanced_sommerfeld_coefficient_mJ_per_K2_per_mol_of_atoms": 0.52, "density_g_per_cm3": 5.91, "volume_Å3_per_atom": 28.4, "magnetic_order": "none", "formation_energy_with_spin_orbit_eV_per_atom": -1.547, "band_gap_with_spin_orbit_eV": 0.0, "states_at_fermi_level_with_spin_orbit_per_eV_per_atom": 0.22, "dimensions_of_bonding": 3, "is_polar": false, "nearest_neighbours_Å": {"Y–Se": 3.01, "Y–Sb": 3.04}, "neighbours": {"Y1": "4 Sb at 3.04 Å and 2 Se at 3.05 Å", "Y2": "6 Sb (2 at 3.05 and 4 at 3.08 Å) [octahedron]", "Y3": "2 Se at 3.01 Å and 4 Sb at 3.05 Å", "Sb1": "6 Y (2 at 3.04, 2 at 3.05 and 2 at 3.08 Å) [octahedron]", "Sb2": "6 Y (4 at 3.05 and 2 at 3.08 Å) [octahedron]", "Se": "6 Y (4 at 3.01 and 2 at 3.05 Å) [SeY₆ octahedron]"}, "lowest_mixture_of_other_formulas": [{"formula": "Y6Sb5Se", "space_group": "C2/m", "share_of_atoms": 0.8, "formation_energy_eV_per_atom": -1.53, "structure_is_from": "Alexandria"}, {"formula": "Y3Sb2Se", "space_group": "Immm", "share_of_atoms": 0.2, "formation_energy_eV_per_atom": -1.634, "structure_is_from": "OQMD"}], "energy_above_that_mixture_meV_per_atom": 4}, "structure": {"cell": {"a": 4.316, "b": 6.107, "c": 21.553}, "sites": [["Y", "2a", 0, 0, 0], ["Y", "4i", 0, 0, 0.2009], ["Y", "4i", 0, 0, 0.4028], ["Sb", "4j", 0.5, 0, 0.0991], ["Sb", "4j", 0.5, 0, 0.3027], ["Se", "2d", 0.5, 0, 0.5]], "relaxed_in": "r²SCAN+rVV10", "before_relaxation": {"source": "a calculated one from the Alexandria database", "space_group": "Immm", "cell": {"a": 4.33, "b": 6.14, "c": 21.684}, "sites": [["Y", "2a", 0, 0, 0], ["Y", "4i", 0, 0, 0.201], ["Y", "4i", 0, 0, 0.4033], ["Sb", "4j", 0.5, 0, 0.0993], ["Sb", "4j", 0.5, 0, 0.3028], ["Se", "2d", 0.5, 0, 0.5]]}}, "notes_on_the_results": {"notes": ["The relaxed crystal is itself among the listed phases, one from Alexandria.", "No lower state came from starting with parallel spins."]}, "run_times": {"relaxation_and_ground_state": ["The learned potential PET-MAD, first guess at the structure, which DFT may not use (10 atoms): 10 s on 4 vCPUs (AMD EPYC).", "r²SCAN+rVV10 single point, 3 runs (10 atoms): from 15 s (36 k-points, spin-polarised) to 17 s (120 k-points, light settings) on 4 vCPUs (Intel Xeon), summing to 47 s.", "r²SCAN+rVV10 single point, 2 runs (10 atoms): 5 s (120 k-points, spin-polarised, light settings) and 6 s (336 k-points) on 16 vCPUs (AMD EPYC).", "r²SCAN+rVV10 relaxation (10 atoms, 200 k-points, 5 steps): 4 s on one H100 GPU.", "r²SCAN+rVV10 single point with band energies (10 atoms, 160 k-points, bands at 156 k-points): 91 s on 4 vCPUs (Intel Xeon Platinum 8488C).", "r²SCAN+rVV10 single point with density of states (10 atoms, 100 k-points, 800-point k-mesh for the density of states): 32 s on 4 vCPUs (Intel Xeon 6975P-C).", "r²SCAN+rVV10+SOC single point with density of states (10 atoms, 100 k-points, 800-point k-mesh for the density of states): 35 s on 16 vCPUs (AMD EPYC).", "Together these used 24 vCPU-minutes and 4 s of an H100."]}}